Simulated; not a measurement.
{"formula": "SnS2", "space_group": "P-3m1", "property": "how the gap and the moments change with volume and pressure", "method": {"name": "a calculation under pressure, starting from the crystal as relaxed in BLYP", "program": "our DFT code", "run_in": "BLYP", "as_run": ["Our DFT code calculated the response to pressure, in BLYP."], "in_general": "The crystal is held at 2% less and more volume, or 1% if its gap is narrow, with its shape and atoms relaxed, in the ground state's own method and magnetic order. The gap is that method's own, and not a hybrid's. No slope counts where the two sides differ widely, as when another band edge or spin state takes over. Our DFT code or VASP gives each cell's forces, stress, moments and levels. Our DFT code relaxes the atoms, and our own scripts do so for VASP, whose stress they correct for its cutoff. They also choose the cells and take differences."}, "notes": ["Our DFT code calculated the response to pressure, in BLYP."], "caution": "Some of these results are doubtful; see the notes after them.", "structure": {"cell": {"a": 3.795, "c": 10.719}, "sites": [["Sn", "1a", 0, 0, 0], ["S", "2d", "1/3", "2/3", 0.1384]], "relaxed_in": "BLYP", "starting_structure": "a measured one from the Crystallography Open Database"}, "values": {"gap's_slope_with_the_logarithm_of_the_volume_in_eV": null, "gap's_slope_with_pressure_in_meV_per_GPa": null, "least_direct_gap's_slope_with_the_logarithm_of_the_volume_in_eV": null, "growth_of_the_moments_for_1%_more_volume_in_%": null, "bulk_modulus_under_hydrostatic_pressure_in_GPa": null}, "notes_on_the_results": {"notes": ["Under pressure: the cell has a strain that costs next to nothing, so no slope is given."], "on_the_method": {"caveats": ["Its layers, chains or molecules are all but unbound in this functional, so its volume probably depends on where the relaxation stopped."]}}, "run_times": {"this_calculation": ["Our DFT code, BLYP relaxation in a fixed cell, 3 runs (3 atoms, 400 k-points): from 8 s (1 step) to 26 s (4 steps) on 4 vCPUs (Intel Xeon), summing to 55 s."]}}